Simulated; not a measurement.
{"formula": "Nb18P3O50", "space_group": "P1", "property": "orbital make-up of the electronic states", "method": {"name": "r²SCAN, with Löwdin's projections of the states", "program": "our DFT code", "known_error": "In our tests on 61 crystals, our DFT code and VASP agreed within 0.05 eV on a centre and 1 point on a share nine times in ten, but another choice of orbitals often changes a share by 10 to 60% of itself, and typically moves a centre by 0.1 eV, or by 0.3 for an early metal's d and 0.7 for a metal's p."}, "notes": ["Our DFT code projects the states on free atoms' orbitals, made orthogonal by Löwdin's method, and our own script averages over energy, so counts and shares are approximate.", "A shell's centre is the mean energy of the middle 80% of its filled states, over all its element's atoms, and its marks are the means around their 10% and 90% points. Its count includes its share of the bonds, so a formally empty shell has one too.", "What a shell has below the lowest energy that is counted, as in the 2s bands of N, O and F, is left out, so its count can be short.", "Energies are from the Fermi level, and states are counted down to −12 eV. A shell may have gaps between its marks, so its centre is a mean and needn't be a level. Weight in a distant band can pull a mark far out, and the centre too.", "Densities of states are of both spins, and are converged to about 5%, except beside narrow peaks and in dips. Those at the Fermi level are averaged over about 0.1 eV, so beside a steep edge they take in its tail.", "The rest of the states lies in shells that aren't named, such as most elements' outer s, or in no orbital, as between the atoms. Most metals' empty p shells aren't projected on, so their neighbours' counts and shares take in part of that weight.", "The remaining notes are on the crystal's structure and ground state.", "Without a U, r²SCAN can turn an insulating oxide or halide with moments into a metal.", "r²SCAN can give a metal moments that are too large, or that the real one lacks, and can choose the wrong order."], "caution": "The crystal's structure or ground state is in some doubt; see the notes after the results.", "structure": {"cell": {"a": 7.599, "b": 11.49, "c": 11.487, "alpha": 87.92, "beta": 78.73, "gamma": 79.18}, "sites": [["Nb", "1a", 0, 0, 0], ["Nb", "1a", 0.0002, 0.5229, 0.4483], ["Nb", "1a", 0.0486, 0.208, 0.5708], ["Nb", "1a", 0.1171, 0.8825, 0.6811], ["Nb", "1a", 0.2866, 0.7664, 0.0866], ["Nb", "1a", 0.3338, 0.4504, 0.2061], ["Nb", "1a", 0.3776, 0.1381, 0.3303], ["Nb", "1a", 0.4042, 0.643, 0.7717], ["Nb", "1a", 0.4352, 0.3245, 0.8904], ["Nb", "1a", 0.4921, 0.0088, 0.016], ["Nb", "1a", 0.505, 0.5128, 0.4553], ["Nb", "1a", 0.5547, 0.1983, 0.5738], ["Nb", "1a", 0.605, 0.8854, 0.7025], ["Nb", "1a", 0.7897, 0.7584, 0.082], ["Nb", "1a", 0.8386, 0.4332, 0.2133], ["Nb", "1a", 0.8866, 0.114, 0.3291], ["Nb", "1a", 0.9084, 0.6398, 0.7678], ["Nb", "1a", 0.9364, 0.3218, 0.8941], ["P", "1a", 0.3319, 0.787, 0.3773], ["P", "1a", 0.5735, 0.866, 0.352], ["P", "1a", 0.8177, 0.8176, 0.4254], ["O", "1a", 0.0033, 0.2537, 0.7243], ["O", "1a", 0.0045, 0.3629, 0.503], ["O", "1a", 0.0198, 0.8179, 0.0873], ["O", "1a", 0.0648, 0.4732, 0.253], ["O", "1a", 0.0759, 0.9359, 0.8466], ["O", "1a", 0.0873, 0.0301, 0.6224], ["O", "1a", 0.122, 0.1229, 0.3823], ["O", "1a", 0.1544, 0.6834, 0.7382], ["O", "1a", 0.1951, 0.3274, 0.8803], ["O", "1a", 0.2114, 0.8159, 0.499], ["O", "1a", 0.2495, 0.959, 0.0367], ["O", "1a", 0.2507, 0.8309, 0.2692], ["O", "1a", 0.2563, 0.499, 0.4063], ["O", "1a", 0.3105, 0.6176, 0.1521], ["O", "1a", 0.3145, 0.189, 0.5244], ["O", "1a", 0.324, 0.7116, 0.9288], ["O", "1a", 0.3456, 0.2911, 0.2763], ["O", "1a", 0.3786, 0.831, 0.6961], ["O", "1a", 0.3793, 0.3935, 0.0553], ["O", "1a", 0.4276, 0.4906, 0.822], ["O", "1a", 0.429, 0.0652, 0.185], ["O", "1a", 0.4294, 0.6588, 0.3631], ["O", "1a", 0.4625, 0.1598, 0.9611], ["O", "1a", 0.4732, 0.5881, 0.5955], ["O", "1a", 0.4741, 0.9836, 0.4097], ["O", "1a", 0.5115, 0.2513, 0.7248], ["O", "1a", 0.52, 0.3586, 0.5099], ["O", "1a", 0.5294, 0.805, 0.06], ["O", "1a", 0.5461, 0.9419, 0.8555], ["O", "1a", 0.5746, 0.028, 0.6263], ["O", "1a", 0.5724, 0.4512, 0.2522], ["O", "1a", 0.6283, 0.1549, 0.3717], ["O", "1a", 0.6476, 0.6892, 0.7616], ["O", "1a", 0.6672, 0.8686, 0.2226], ["O", "1a", 0.696, 0.3238, 0.8892], ["O", "1a", 0.7252, 0.7955, 0.5515], ["O", "1a", 0.7537, 0.9656, 0.0169], ["O", "1a", 0.7617, 0.512, 0.3958], ["O", "1a", 0.7994, 0.6191, 0.1573], ["O", "1a", 0.8191, 0.1751, 0.5292], ["O", "1a", 0.8661, 0.7087, 0.9243], ["O", "1a", 0.8807, 0.8412, 0.71], ["O", "1a", 0.8857, 0.2804, 0.2737], ["O", "1a", 0.8845, 0.9357, 0.4031], ["O", "1a", 0.8883, 0.3926, 0.0544], ["O", "1a", 0.9237, 0.4885, 0.8197], ["O", "1a", 0.9311, 0.0558, 0.1823], ["O", "1a", 0.9488, 0.7052, 0.3773], ["O", "1a", 0.9575, 0.5893, 0.595], ["O", "1a", 0.9765, 0.1579, 0.9581]], "relaxed_in": "r²SCAN", "starting_structure": "a calculated one from the Alexandria database"}, "values": {"filled_shells": {"Nb 4d": {"electrons_per_atom": 2.5, "centre_eV": -6.33, "lower_mark_eV": -8.0, "upper_mark_eV": -4.3}, "P 3p": {"electrons_per_atom": 1.5, "centre_eV": -7.37, "lower_mark_eV": -9.6, "upper_mark_eV": -3.4}, "O 2p": {"electrons_per_atom": 4.8, "centre_eV": -5.15, "lower_mark_eV": -7.6, "upper_mark_eV": -3.3}}, "states_at_the_fermi_level_per_eV_per_atom": 0.13, "mean_states_per_eV_per_atom_in_ranges_from_the_fermi_level": {"−1.5 to 0 eV": 0.01, "−0.3 to 0 eV": 0.048, "0 to 0.3 eV": 0.14, "0 to 1.5 eV": 0.28}, "shares_at_the_fermi_level_percent": {"Nb 4d": 93, "O 2p": 5, "the rest": 1}, "states_at_the_fermi_level_per_eV_per_atom_of_its_element": {"Nb 4d": 0.47, "P 3p": 0.006, "O 2p": 0.009}}, "ground_state": {"method": "r²SCAN", "program": "our DFT code", "energy_above_hull_meV_per_atom": 53, "magnetic_order": "ferromagnetic"}, "notes_on_the_results": {"notes": ["Within 1.5 eV of the Fermi level the density of states, per eV and atom and averaged over about 0.1 eV, is highest (0.51) at +1.45 eV. Unaveraged, it is under 0.002, as in a gap or a very light band, from about −1.77 to −0.12 eV.", "The remaining notes are on the crystal's structure and ground state.", "The ground state's Fermi level lies about 0.1 eV above a gap of about 1.7 eV, with 1 electron between them for every 71 atoms. A functional without exact exchange, or a high symmetry, can spread out a carrier that the real crystal traps."]}, "run_times": {"this_property": ["Our DFT code, r²SCAN single point with density of states (71 atoms, 80 k-points, 324-point k-mesh for the density of states, spin-polarised): 95 min on 16 vCPUs (Intel Xeon)."]}}